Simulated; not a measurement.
{"formula": "NaAg2InCl6", "space_group": "R3", "property": "spin–orbit splittings at the band edges", "method": {"name": "r²SCAN with spin–orbit coupling", "program": "dft", "known_error": "In our tests on 11 semiconductors with no atom heavier than tellurium, r²SCAN's split-off energies were typically 5% under the measured ones (in Carrier and Wei, arXiv:cond-mat/0403409), while its gaps are usually too narrow, and its spin splittings have had only one test against measurement (Sakano et al., arXiv:1205.3005)."}, "notes": ["The bands, and so the gap, were made self-consistent with spin–orbit coupling, with no atom moved.", "Coordinates of k are in the reciprocal axes of the conventional cell.", "The remaining notes are on the crystal's structure and ground state.", "r²SCAN+rVV10 puts Cu's and Ag's filled d levels too high, so such a compound's gap is typically 1 to 2 eV too narrow, and can close."], "values": {"r²SCAN_gap_without_the_coupling_eV": 2.51, "r²SCAN_gap_with_the_coupling_eV": 2.45, "valence_top_at": "near k = (0, 0, 0.13)", "conduction_bottom_at": "Γ", "valence_spin_splitting_meV": 9, "valence_spin_splitting_coefficient_α_eV_Å": 0.1, "conduction_spin_splitting_meV": 0, "conduction_spin_splitting_coefficient_α_eV_Å": "under 0.05"}, "structure": {"cell": {"a": 6.771, "c": 17.877}, "sites": [["Na", "3a", 0, 0, 0], ["Ag", "3a", 0, 0, 0.2018], ["Ag", "3a", 0, 0, 0.7145], ["In", "3a", 0, 0, 0.5075], ["Cl", "9b", 0.0059, 0.7057, 0.5935], ["Cl", "9b", 0.0359, 0.3412, 0.097]], "relaxed_in": "r²SCAN+rVV10", "starting_structure": "a calculated one from the Alexandria database"}, "ground_state": {"method": "r²SCAN+rVV10", "program": "dft", "energy_above_hull_meV_per_atom": 12, "magnetic_order": "none"}, "notes_on_the_results": {"notes": ["Without the coupling, neither edge is a threefold level that lies clear of the other bands, so no split-off energy is given.", "Spins at the valence edge: the band's two branches lie 9.0 meV apart. The edge lies 0.044 Å⁻¹ from Γ, where time reversal makes them meet, and 2.0 meV higher than the band there. Near Γ they part by 2αk, with a linear coefficient α of 0.10 eV Å along [0 0 1] and 0.06 across it. The spins keep mostly to one axis, along [0 0 1]. Their component along it makes up 100% of their squared length, with each direction of k weighted by its splitting squared. But the spin–orbit field that splits the branches keeps less to one axis than the spins do, since they follow it more fully along some axes than along others. The field's share, which is the largest α² over the sum of α² along α's three principal axes, is 58%, and counts as the overall share. Rashba's pattern makes up 0% of the spins' squared length, with the same weights.", "Spins at the conduction edge: the band's two branches lie within 1 meV of each other. Near Γ they have no splitting that is linear in k, or one with a coefficient under 0.05 eV Å."]}, "run_times": {"this_property": ["r²SCAN single point, 2 runs (10 atoms): 12 s (50 k-points) and 27 s (196 k-points) on 4 vCPUs (Intel Xeon).", "r²SCAN single point with band energies, 2 runs (10 atoms, 50 k-points): 10 s (bands at 3 k-points) and 24 s (bands at 40 k-points) on 4 vCPUs (Intel Xeon).", "r²SCAN+SOC single point with band energies (10 atoms, 50 k-points, with a search for the band edges over many further k-points): 31 s on 16 vCPUs (Intel Xeon).", "Together these used 13 vCPU-minutes."]}}